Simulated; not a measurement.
{"step": "SiH2I2* → SiH2I* + I*", "face": "C49-TiSi₂(021)", "about": "Part of a network of reactions for the thermal atomic layer deposition of TiSi2 on itself. The slab was cut from the crystal at rev-vdW-DF2's lattice (a = 3.537, b = 13.585, c = 3.572 Å), and is 8.6 Å thick, with its lowest 56% of atoms held and Si outermost. In rev-vdW-DF2 it had the lowest surface energy, by only 0.1%, of 34 endings of 9 low-index faces that aren't polar, each in its smallest cell, at chemical potentials midway between those of the film's equilibria with its two neighbouring solids. In rev-vdW-DF2's tests of this slab with Cl, CO and an adatom, a finer k-mesh than the energies' moved an energy of adsorption by up to 0.010 eV (0.7%), a wider cell (where the site was the same) by 0.01 eV (0.8%), and more held layers by 0.04 eV (3.3%), where the percentages are of those energies' mean size. By rev-vdW-DF2's static energies this ending would take up more Si even at the film's Si-poor limit, so a lone fragment here binds to a face that would probably be partly covered. The solid TiSi2 of a cycle's reactions is the usual form, against which this one's static energy is -0.015 eV an atom in rev-vdW-DF2. The film is taken to be this form of the crystal, though it may grow in another, or be amorphous.", "method": "Plane-wave PAW DFT in our DFT code. rev-vdW-DF2 made the structures and vibrations, from starts that learned potentials proposed, and r²SCAN+rVV10, optB88-vdW and RPBE are single points on those structures. optB88-vdW is close kin to rev-vdW-DF2, so their agreement shows little, and RPBE has no dispersion, so it binds large fragments too weakly. A star marks what is adsorbed. Each fragment is alone in its cell on a clean face, where a film that grows is crowded and rough. Energies are electronic, with no zero-point energy unless they say so. The slab is Ti30Si60, with its lowest 50 atoms held, in a cell of 1.36 nm² by 25 Å, with a dipole correction. Its k-mesh is 2×2 shifted for structures and 3×3 for energies, which are extrapolated from a Gaussian smearing of 0.2 eV. Each energy had a search for lower electronic states. rev-vdW-DF2's also tested for a magnet, and the other methods have spin only where it found one. Wavenumbers are with the slab held still, so by the reduced mass the stretch of a bond to one of its atoms is too low, by up to about half where that atom is much the lighter. Reactants and products are each at their lowest found, and apart, from runs that aren't among those timed here. For a metal complex that any cycle doses, a whole silane, H2, O2, O3 and N2O, that is only among the forms in which it lands from the gas. Free molecules and solids were relaxed in rev-vdW-DF2 too, in cells and meshes of their own, and each method has one cutoff for them and the slab. Atoms count as bonded within 1.22 times the sum of their covalent radii plus 0.1 Å, and hollows of different stacking aren't told apart.", "search": "The learned potential PET-MAD began 18 scans and 40 guesses with the bonds half made, and refined the lowest, which it also tried at 24 other places. Another learned potential climbed from 32 copies of the lowest tops. DFT tried 3 of the lowest paths, and a lower one may exist. Moves between sites and conformers are taken to be faster than the step. One calculator jumped between all these structures, which is the likely cause of any warning on its trajectory's energy.", "known_errors": ["Against 15 barriers of small molecules on Ru, Rh, Ir and NiAl, derived from measurements (three are those of functionals that match molecular beams, one of them RPBE), the mean absolute error was 0.41 eV (46% of the mean size) in rev-vdW-DF2, 0.50 (55%) in r²SCAN+rVV10, 0.35 (39%) in optB88-vdW and 0.16 (18%) in RPBE. On average rev-vdW-DF2 put the 7 from the gas 0.56 eV (77%) too low, the 5 splittings on the surface 0.29 eV (31%) too low and the 3 recombinations 0.28 eV (22%) too high. In rev-vdW-DF2, 29 differences between them of over 0.2 eV (0.87 on average) were 58% off, and 86% had the right sign. So rev-vdW-DF2 missed our pass mark (0.2 eV and 25%, with differences under 50% off and 85% right in sign). RPBE met it. Trends between faces are barely tested. No measured case had a halogen, a precursor or a large ligand, or was on Mo or a silicide.", "A random 162 steps were searched again on PET-MAD alone, about three times as hard and from another seed. In rev-vdW-DF2 its top was over 0.1 eV lower (about 14% of a typical barrier) in 24, and that much higher in 11. Only 10 of the lower ones were converged saddles that lead to the products, and those were at most 0.5 eV lower.", "As a test of the program alone, VASP made r²SCAN+rVV10 single points on the same structures for 1099 steps of smaller fragments without spin. Its barriers differed from our DFT code's by a mean 0.004 eV (0.6% of their mean size), and by at most 0.03."], "outcome": "The top is a saddle that was converged on DFT's forces, with a negative curvature along its mode. DFT relaxations from its two sides gave the structures before and after it. Those could stop at 0.05 eV/Å, so either may be a shelf and no true minimum. The saddle's mode hardly changes the reacting I–Si distance, so it's mainly another motion, such as a turn, a slide or an approach to the slab.", "top_above_the_reactants_eV": {"rev-vdW-DF2": 0.03, "r²SCAN+rVV10": 0.05, "optB88-vdW": 0.11, "RPBE": 0.28, "range": "0.25 eV, 213% of their mean size (0.08 eV without RPBE)"}, "top_above_the_free_molecule_eV": {"rev-vdW-DF2": -0.46, "r²SCAN+rVV10": -0.44, "optB88-vdW": -0.48, "RPBE": 0.5, "range": "0.98 eV, 209% of their mean size (0.04 eV without RPBE)", "signs": "differ, but only by RPBE's"}, "reaction_energy_eV": {"rev-vdW-DF2": -1.62, "r²SCAN+rVV10": -1.76, "optB88-vdW": -1.47, "RPBE": -1.18, "range": "0.58 eV, 38% of their mean size (0.29 eV without RPBE)", "signs": "agree"}, "rates": {"about": "By transition-state theory, at kT/h over the highest in free energy of the top and the two sides, with no tunnelling, diffusion or count of equivalent paths. Where two fragments meet, a constant is per site, and is to be multiplied by both coverages. The adsorbate's atoms vibrate harmonically on a rigid slab, with imaginary modes and those under 50 cm⁻¹ raised to that, which understates the entropy of what is loosely bound.", "°C": [200, 300, 400], "forward": {"rev-vdW-DF2_zero_point_change_to_the_top_eV": -0.04, "rev-vdW-DF2_prefactor_over_the_top_at_300_°C_per_s": "9.5e+11", "log10_rate_constant_per_s": {"rev-vdW-DF2": [12.1, 12.1, 12.1], "r²SCAN+rVV10": [11.9, 11.9, 11.9], "optB88-vdW": [11.2, 11.4, 11.5], "RPBE": [9.5, 9.9, 10.2], "range": [2.6, 2.2, 1.9], "range_without_RPBE": [0.9, 0.7, 0.6]}}, "backward": {"rev-vdW-DF2_zero_point_change_to_the_top_eV": -0.03, "rev-vdW-DF2_prefactor_over_the_top_at_300_°C_per_s": "5.0e+12", "log10_rate_constant_per_s": {"rev-vdW-DF2": [-4.5, -1.5, 0.6], "r²SCAN+rVV10": [-6.3, -2.9, -0.6], "optB88-vdW": [-3.8, -0.9, 1.1], "RPBE": [-2.5, 0.2, 2.1], "range": [3.8, 3.1, 2.7], "range_without_RPBE": [2.5, 2.0, 1.7]}}, "from_the_gas": {"about": "Of an ideal gas that is trapped at every collision, and then either leaves or takes this step, on 15 sites a nm².", "collisions_per_site_and_s_at_10_Pa": [4800.0, 4400.0, 4000.0], "log10_chance_per_collision": {"rev-vdW-DF2": [-0.3, -0.8, -1.3], "r²SCAN+rVV10": [-0.5, -1.0, -1.5], "optB88-vdW": [-0.2, -0.7, -1.1], "RPBE": [-10.3, -9.3, -8.5], "range": [10.1, 8.6, 7.4], "range_without_RPBE": [0.3, 0.3, 0.4]}}}, "in_rev-vdW-DF2": {"apart": {"SiH2I2*": "no bond to the slab", "I*": "I to 1 Si and 1 Ti", "SiH2I*": "Si to 1 Si and 1 Ti; H to 1 Ti"}, "along_the_path": {"before": {"eV_against_the_top_on_the_structures_mesh": 0.0, "parting_I1–Si2_Å": 2.46, "bonded": "H to 1 Ti"}, "top": {"eV_against_the_top_on_the_structures_mesh": 0.0, "parting_I1–Si2_Å": 2.48, "bonded": "H to 1 Ti"}, "after": {"eV_against_the_top_on_the_structures_mesh": -1.18, "parting_I1–Si2_Å": 3.7, "bonded": "I to 2 Si and 1 Ti (×2); Si to 2 Si and 1 Ti; H to 1 Ti"}}, "at_the_top": {"bonds_to_the_slab_Å": {"H4–Ti(s)": [1.99]}, "own_bonds_Å": {"I1–Si2": 2.48, "Si2–H3": 1.48, "Si2–H4": 1.54, "Si2–I5": 2.48}, "bader_charge_e": -0.1, "bader_charges_e": {"I1": -0.46, "Si2": 2.09, "H3": -0.61, "H4": -0.66, "I5": -0.46}, "work_function_eV": {"clean": 4.95, "with_it": 4.84}, "d_band_centre_of_the_bonded_atoms_when_clean_eV": 1.01, "largest_move_of_a_slab_atom_Å": 0.14, "wavenumbers_cm-1": "31i 14 21 23 57 70 158 262 342 469 539 598 816 1796 2177", "structure_Å": "I1 0.00 0.00 3.21; Si2 2.06 -0.71 2.03; H3 3.03 0.41 1.99; H4 1.42 -1.42 0.82; I5 3.04 -2.65 3.20; Ti(s) 1.48 -1.37 -1.16"}}, "notes": ["SiH2I2* is taken as it lands from the gas, with no full bond from its Si to the slab. A form with one may be much lower, and may be the one in which it lands on another face.", "Past the top further bonds part, to give SiH2* + 2 I*, so the path doesn't end at the equation's products, and any backward rate follows only from detailed balance.", "In RPBE the reactant lies above the free molecule at this structure, so that method's rates here mean little."], "doubts": ["Some of these results are doubtful; see the notes after them."], "notes_on_the_results": {"doubts": ["On PET-MAD the molecule broke as it landed in 20 of 112 tries, so it probably also has a faster way to split than this one."]}, "run_times": ["a search for a fragment's poses with the learned potential PET-MAD (95 atoms): 603 s on 16 vCPUs (AMD EPYC).", "a search for a step's saddles with the learned potential PET-MAD (95 atoms): 1,440 s on 16 vCPUs (AMD EPYC).", "rev-vdW-DF2 search for a saddle and its ends in our DFT code, with the learned potential PET-MAD choosing the steps, 2 runs (95 atoms): 207 to 1,307 s each on 16 vCPUs (Intel Xeon).", "rev-vdW-DF2 relaxation of a slab in our DFT code (90 atoms): 52 s on 16 vCPUs (Intel Xeon).", "rev-vdW-DF2 single point on a slab in our DFT code, with a search for lower electronic states, 3 runs (90 to 95 atoms): 31 to 283 s each on 16 vCPUs (AMD EPYC, Intel Xeon).", "r²SCAN+rVV10 single point on a slab in our DFT code, with a search for lower electronic states, 2 runs (90 to 95 atoms): 119 to 133 s each on 16 vCPUs (AMD EPYC).", "optB88-vdW single point on a slab in our DFT code, with a search for lower electronic states, 2 runs (90 to 95 atoms): 33 to 298 s each on 16 vCPUs (AMD EPYC, Intel Xeon).", "RPBE single point on a slab in our DFT code, with a search for lower electronic states, 2 runs (90 to 95 atoms): 44 to 50 s each on 16 vCPUs (AMD EPYC).", "searches for saddles and their ends with a learned potential, and not DFT (95 atoms): 18 s on one shared H100.", "rev-vdW-DF2 force constants of an adsorbate by finite differences in our DFT code (95 atoms): 413 s on 16 vCPUs (AMD EPYC)."]}